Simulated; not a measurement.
{"formula": "Li4SnSe4", "space_group": "Pnma", "property": "electric field gradients and quadrupole couplings", "method": {"name": "r²SCAN", "program": "dft", "known_error": "In our tests on 74 crystals, 83 quadrupole couplings of various elements lay typically 10% from the measured ones, and within 25% four times in five, though small ones can be far off."}, "notes": ["The gradients are for atoms at rest. Vzz is the tensor's principal value of largest size. A coupling is the size of eQVzz/h, for the isotope's tabulated quadrupole moment Q (Stone, IAEA, INDC(NDS)-0833, 2021). A site's number counts its element's sites in the structure's order.", "Spin–orbit coupling is left out, which can move the gradients at and beside Sn. In our tests it moved some heavy elements' by next to nothing, and Bi's in Bi₂Se₃ by over half.", "The remaining notes are on the crystal's structure and ground state.", "The gap in r²SCAN is typically 20 to 30% too narrow, by our tests."], "caution": "The crystal's structure or ground state is in some doubt; see the notes after the results.", "structure": {"cell": {"a": 14.972, "b": 8.291, "c": 6.67}, "sites": [["Li", "4a", 0, 0, 0], ["Li", "4c", 0.0879, 0.25, 0.3782], ["Li", "8d", 0.1767, 0.5043, 0.8218], ["Sn", "4c", 0.4081, 0.25, 0.857], ["Se", "4c", 0.0692, 0.25, 0.7697], ["Se", "4c", 0.4174, 0.25, 0.2357], ["Se", "8d", 0.1607, 0.0027, 0.2141]], "relaxed_in": "r²SCAN", "starting_structure": "a measured one from the Crystallography Open Database"}, "values": {"sites": {"Li1": {"Vzz_1e21_V_per_m2": 0.088, "asymmetry": 0.64, "Vzz_axis": "towards a neighbouring Se", "isotope": "7Li", "quadrupole_coupling_size_MHz": 0.085, "highest_NQR_line_MHz": 0.045}, "Li2": {"Vzz_1e21_V_per_m2": 0.053, "asymmetry": 0.59, "Vzz_axis": "along a", "isotope": "7Li", "quadrupole_coupling_size_MHz": 0.051, "highest_NQR_line_MHz": 0.027}, "Li3": {"Vzz_1e21_V_per_m2": -0.072, "asymmetry": 0.37, "Vzz_axis": "at 18° to its shortest bond (to Se)", "isotope": "7Li", "quadrupole_coupling_size_MHz": 0.07, "highest_NQR_line_MHz": 0.036}, "Sn": {"Vzz_1e21_V_per_m2": 4.31, "asymmetry": 0.07}, "Se1": {"Vzz_1e21_V_per_m2": 28.7, "asymmetry": 0.0}, "Se2": {"Vzz_1e21_V_per_m2": 33.8, "asymmetry": 0.02}, "Se3": {"Vzz_1e21_V_per_m2": 33.4, "asymmetry": 0.11}}}, "ground_state": {"method": "r²SCAN", "program": "dft", "energy_above_hull_meV_per_atom": 0, "magnetic_order": "none"}, "notes_on_the_results": {"notes": ["The remaining notes are on the crystal's structure and ground state.", "Learned potentials relaxed some other structures of this formula and put them higher, and DFT didn't calculate them, so one may still be lower."]}, "run_times": {"this_property": ["r²SCAN single point with electric field gradients (36 atoms, 48 k-points): 30 s on 16 vCPUs (AMD EPYC)."]}}